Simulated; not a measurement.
{"formula": "RhPdPt", "space_group": "P3m1", "property": "orbital make-up of the electronic states", "method": {"name": "r²SCAN, with Löwdin's projections of the states", "program": "our DFT code", "known_error": "In our tests on 61 crystals, our DFT code and VASP agreed within 0.05 eV on a centre and 1 point on a share nine times in ten, but another choice of orbitals often changes a share by 10 to 60% of itself, and typically moves a centre by 0.1 eV, or by 0.3 for an early metal's d and 0.7 for a metal's p."}, "notes": ["Our DFT code projects the states on free atoms' orbitals, made orthogonal by Löwdin's method, and our own script averages over energy, so counts and shares are approximate.", "A shell's centre is the mean energy of the middle 80% of its filled states, over all its element's atoms, and its marks are the means around their 10% and 90% points. Its count includes its share of the bonds, so a formally empty shell has one too.", "Energies are from the Fermi level, and states are counted down to −12 eV. A shell may have gaps between its marks, so its centre is a mean and needn't be a level. Weight in a distant band can pull a mark far out, and the centre too.", "Densities of states are of both spins, and are converged to about 5%, except beside narrow peaks and in dips. Those at the Fermi level are averaged over about 0.1 eV, so beside a steep edge they take in its tail.", "The rest of the states lies in shells that aren't named, such as most elements' outer s, or in no orbital, as between the atoms. Most metals' empty p shells aren't projected on, so their neighbours' counts and shares take in part of that weight.", "These states are calculated without spin–orbit coupling, which would split Pt 5d.", "The remaining notes are on the crystal's structure and ground state.", "The magnetic orders were compared without spin–orbit coupling, which is strong on Rh, and can change which is lowest.", "r²SCAN can give a metal moments that are too large, or that the real one lacks, and can choose the wrong order."], "values": {"filled_shells": {"Rh 4d": {"electrons_per_atom": 8.1, "centre_eV": -2.72, "lower_mark_eV": -5.3, "upper_mark_eV": -0.5}, "Pd 4d": {"electrons_per_atom": 9.2, "centre_eV": -2.91, "lower_mark_eV": -5.1, "upper_mark_eV": -0.7}, "Pt 5d": {"electrons_per_atom": 8.9, "centre_eV": -3.54, "lower_mark_eV": -6.0, "upper_mark_eV": -0.8}}, "states_at_the_fermi_level_per_eV_per_atom": 1.37, "mean_states_per_eV_per_atom_in_ranges_from_the_fermi_level": {"−1.5 to 0 eV": 1.4, "−0.3 to 0 eV": 1.44, "0 to 0.3 eV": 1.19, "0 to 1.5 eV": 0.7}, "shares_at_the_fermi_level_percent": {"Rh 4d": 44, "Pt 5d": 28, "Pd 4d": 23, "the rest": 5}, "states_at_the_fermi_level_per_eV_per_atom_of_its_element": {"Rh 4d": 1.79, "Pd 4d": 0.96, "Pt 5d": 1.14}}, "structure": {"cell": {"a": 2.744, "c": 6.776}, "sites": [["Rh", "1a", 0, 0, 0], ["Pd", "1b", "1/3", "2/3", 0.3269], ["Pt", "1c", "2/3", "1/3", 0.6696]], "relaxed_in": "r²SCAN", "starting_structure": "a calculated one from the Alexandria database"}, "ground_state": {"method": "r²SCAN", "program": "our DFT code", "energy_above_hull_meV_per_atom": 45, "magnetic_order": "ferromagnetic"}, "notes_on_the_results": {"notes": ["Within 1.5 eV of the Fermi level the density of states, per eV and atom and averaged over about 0.1 eV, is highest (1.65) at −0.35 eV. Within 1.5 eV of the Fermi level it is lowest (0.25) at the upper end of that range."]}, "run_times": {"this_property": ["Our DFT code, r²SCAN single point with density of states (3 atoms, 1,350 k-points, 7,290-point k-mesh for the density of states, spin-polarised): 3.3 min on 4 vCPUs (Intel Xeon).", "Our DFT code, r²SCAN single point with density of states (3 atoms, 3,872 k-points, 7,290-point k-mesh for the density of states, spin-polarised): 53 s on 16 vCPUs (Intel Xeon).", "Together these used 27 vCPU-minutes."]}}